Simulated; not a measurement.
{"formula": "Ta3W", "space_group": "Cmcm", "property": "relaxed structure and formation energy", "method": {"name": "r²SCAN", "program": "dft", "known_error": "On alloys and other crystals with few anions or none in our tests, it missed measured formation enthalpies by 0.05 eV per atom and volumes by 1.5% on average. Its competing phases and elements may have used one too. Put on one zero, their energies agreed within 0.13 meV per atom in nine of ten, but about one magnetic run in fifty ended in another state."}, "notes": ["A learned potential took the relaxation's first steps, and DFT finished it. No distortion of lower symmetry was looked for, except any that an order of spins or orbitals brings, so the crystal may be unstable against one.", "The values with spin–orbit coupling rest on a further run, with no atom moved. All the others leave it out.", "The hull is built from a list of measured and predicted phases of these elements, in the same method. Most of those were relaxed by a learned potential and then loosely by DFT, which in a few left the potential's cell as it was.", "In our tests the cohesive energies of 22 transition metals missed by 0.4 eV per atom on average, and a compound carries its elements' errors in proportion.", "The states at the Fermi level are averaged over about 0.1 eV.", "A label such as Ta1 counts that element's sites, in the structure's order.", "The formation energy is relative to bcc Ta and bcc W."], "structure": {"cell": {"a": 6.546, "b": 9.225, "c": 4.612}, "sites": [["Ta", "4c", 0, 0.1205, 0.25], ["Ta", "8g", 0.244, 0.3748, 0.25], ["W", "4c", 0, 0.6272, 0.25]], "relaxed_in": "r²SCAN", "before_relaxation": {"source": "a calculated one from the Alexandria database", "space_group": "Cmcm", "cell": {"a": 6.6, "b": 9.264, "c": 4.622}, "sites": [["Ta", "4c", 0, 0.1206, 0.25], ["Ta", "8g", 0.2442, 0.3749, 0.25], ["W", "4c", 0, 0.6272, 0.25]]}}, "values": {"formation_energy_eV_per_atom": -0.045, "energy_above_hull_meV_per_atom": 19, "cohesive_energy_eV_per_atom": 8.0, "band_gap_eV": 0.0, "states_at_fermi_level_per_eV_per_atom": 0.89, "unenhanced_sommerfeld_coefficient_mJ_per_K2_per_mol_of_atoms": 2.11, "density_g_per_cm3": 17.33, "volume_Å3_per_atom": 17.41, "magnetic_order": "none", "formation_energy_with_spin_orbit_eV_per_atom": -0.042, "band_gap_with_spin_orbit_eV": 0.0, "states_at_fermi_level_with_spin_orbit_per_eV_per_atom": 0.93, "dimensions_of_bonding": 3, "is_polar": false, "nearest_neighbours_Å": {"Ta–W": 2.81, "Ta–Ta": 2.82}, "neighbours": {"Ta1": "10 Ta (8 at 2.82 to 2.85 and 2 at 3.20 Å) and 4 W (2 at 3.27 and 2 at 3.28 Å)", "Ta2": "4 W (2 at 2.81, 1 at 2.82 and 1 at 2.83 Å) and 10 Ta (4 at 2.82 to 2.85 and 6 at 3.19 to 3.35 Å)", "W": "12 Ta (8 at 2.81 to 2.83 and 4 at 3.27 to 3.28 Å) and 2 W at 3.29 Å"}, "lowest_mixture_of_other_formulas": [{"formula": "Ta4W", "space_group": "I4/m", "share_of_atoms": 0.625, "formation_energy_eV_per_atom": -0.052, "structure_is_from": "Alexandria"}, {"formula": "Ta2W", "space_group": "I4/mmm", "share_of_atoms": 0.375, "formation_energy_eV_per_atom": -0.079, "structure_is_from": "Alexandria"}], "energy_above_that_mixture_meV_per_atom": 17}, "notes_on_the_results": {"notes": ["The crystal lies 19 meV per atom above another structure of this formula, one from Alexandria in space group Immm. That structure has a formation energy of −0.064 eV per atom and 17.4 Å³ per atom, and is listed with 4 atoms in its primitive cell. On its own mesh of k-points, that structure's gap is zero in r²SCAN.", "No lower state came from starting with parallel or opposed spins."]}, "run_times": {"relaxation_and_ground_state": ["The learned potential PET-MAD, first guess at the structure, which DFT may not use (8 atoms): 12 s on 4 vCPUs (AMD EPYC).", "r²SCAN single point, 17 runs (8 atoms): from 6 s (240 k-points, light settings) to 27 s (240 k-points, spin-polarised, light settings) on 4 vCPUs (AMD EPYC), summing to 4.4 min.", "r²SCAN relaxation, 2 runs (8 atoms): 8 s (256 k-points, 6 steps) and 9 s (648 k-points, 4 steps) on 16 vCPUs (AMD EPYC).", "r²SCAN single point with band energies (8 atoms, 288 k-points, bands at 260 k-points): 13 s on 16 vCPUs (AMD EPYC).", "r²SCAN single point with density of states (8 atoms, 175 k-points, 1,400-point k-mesh for the density of states): 7 s on 16 vCPUs (AMD EPYC).", "r²SCAN+SOC single point with density of states (8 atoms, 175 k-points, 1,400-point k-mesh for the density of states): 23 s on 16 vCPUs (AMD EPYC).", "Together these used 34 vCPU-minutes."]}}